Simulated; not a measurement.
{"formula": "Cr4SiSe8", "space_group": "F-43m", "property": "band gap", "method": {"name": "HSE06, without phonons or spin–orbit coupling", "program": "dft", "known_error": "In our tests on 44 magnetic insulators of 3d metals, HSE06 missed the measured gap, mostly an edge of absorption, by 0.7 eV on average, and was usually too wide."}, "notes": ["Whether the gap is direct is judged in the zone of the magnetic cell, which is twice as large as the crystal's primitive cell and folds its bands.", "HSE06 can open a false gap in a magnetic chalcogenide, pnictide or intermetallic compound of V, Cr, Fe, Co or Ni that is really a metal, or make a real gap far too wide: in one of our tests three times the measured one.", "The remaining notes are on the crystal's structure and ground state.", "r²SCAN can choose the wrong magnetic order, or give one to a crystal that really has none."], "values": {"band_gap_eV": 0.76, "gap_type": "direct", "least_direct_gap_eV": 0.76}, "structure": {"cell": {"a": 10.414}, "sites": [["Cr", "16e", 0.3825, 0.3825, 0.3825], ["Si", "4a", 0, 0, 0], ["Se", "16e", 0.1294, 0.1294, 0.1294], ["Se", "16e", 0.6183, 0.6183, 0.6183]], "relaxed_in": "r²SCAN", "starting_structure": "a calculated one, made by putting other elements into a structure from the Materials Project or the Crystallography Open Database and relaxing it with the learned potential PET-OMat"}, "ground_state": {"method": "r²SCAN", "program": "dft", "energy_above_hull_meV_per_atom": 40, "band_gap_eV": 0.52, "magnetic_order": "antiferromagnetic"}, "run_times": {"this_property": ["HSE06 single point with band energies (26 atoms, 18 k-points, bands at 5 k-points, spin-polarised): 91 s on 32 vCPUs (AMD EPYC).", "PBEsol+U single point, 6 runs (26 atoms, 4 k-points, spin-polarised): 15 to 30 s each on 4 vCPUs (AMD EPYC), summing to 2.1 min.", "PBEsol+U search for the lowest filling of the orbitals (26 atoms, 4 k-points, spin-polarised, light settings): 14 s on 4 vCPUs (AMD EPYC).", "HSE06 single point with band energies (26 atoms, 18 k-points, bands at 5 k-points, spin-polarised): 8.3 min on 32 vCPUs (AMD EPYC).", "Together these used 5.4 vCPU-hours."]}}